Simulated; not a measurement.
{"formula": "FePdSb4", "space_group": "P2/m", "property": "magnetic ground state among collinear orders", "method": {"name": "r²SCAN", "program": "dft", "known_error": "On metals of V to Ni other than oxides and halides in our tests, it told rightly whether a magnet has a net moment or is an antiferromagnet in 82 of 96, made strong magnets' net moments 14% too large on average, and gave moments to 13 of 22 that have no magnetic order. Its competing phases and elements may have used any of our builds. Put on one zero, their energies agreed within 0.13 meV per atom in nine of ten, but about one magnetic run in fifty ended in another state."}, "notes": ["The moments are spins alone, and a site's is that within a sphere whose radius is about 0.4 of its atom's shortest bond.", "The values with spin–orbit coupling rest on a further run, with no atom moved and the spins started along c. All the others leave it out.", "r²SCAN puts the magnetic metals Cr, Fe and Co too low in energy beside many of their compounds, so one that has been made can seem unstable, most of all where that element is among its competing phases.", "Plain r²SCAN's moments in the antiferromagnetic metals that we tested were about right where the measured ones are large, but 1 to 2 μB too high where those are about 2 μB or less. Plain r²SCAN also gives moments, small or large, to many metals that have no magnetic order."], "caution": "Some of these results are doubtful; see the notes after them.", "structure": {"cell": {"a": 5.642, "b": 3.571, "c": 6.568, "beta": 89.73}, "sites": [["Fe", "1a", 0, 0, 0], ["Pd", "1h", 0.5, 0.5, 0.5], ["Sb", "2m", 0.1854, 0, 0.6484], ["Sb", "2n", 0.294, 0.5, 0.1304]], "relaxed_in": "r²SCAN", "starting_structure": "a calculated one, made by putting other elements into a structure from the Materials Project or the Crystallography Open Database and relaxing it with the learned potential PET-OMat"}, "values": {"magnetic_order": "antiferromagnetic", "kind_of_order_is_decided_in_this_method": true, "net_moment_μB_per_formula_unit": 0.0, "site_moments_μB": {"Fe": [1.45, -1.45]}, "with_spin_orbit": {"sizes_of_spin_moments_μB": {"Fe": 1.49}}, "without_it_on_the_same_k_points": {"sizes_of_spin_moments_μB": {"Fe": 1.49}}, "list_of_orders": [{"order": "the ground state's order (spins opposed in none of the Fe–Fe pairs at 3.57 Å, none at 5.64 Å and all at 6.57 Å)", "energy_meV_per_magnetic_atom": -21}, {"order": "spins opposed in none of the Fe–Fe pairs at 3.57 Å, all at 5.64 Å and none at 6.57 Å", "energy_meV_per_magnetic_atom": -11.8}, {"order": "spins opposed in none of the Fe–Fe pairs at 3.57 Å, all at 5.64 Å and all at 6.57 Å", "energy_meV_per_magnetic_atom": -7.3}, {"order": "parallel spins", "energy_meV_per_magnetic_atom": 0}, {"order": "spins opposed in all of the Fe–Fe pairs at 3.57 Å, none at 5.64 Å and all at 6.57 Å", "energy_meV_per_magnetic_atom": 15.4}]}, "ground_state": {"method": "r²SCAN", "program": "dft", "energy_above_hull_meV_per_atom": 35}, "notes_on_the_results": {"notes": ["By their coarse meshes of k-points, the list's energies can be several meV off.", "Spins are parallel out to 5.64 Å, and opposed in all of the Fe–Fe pairs at 6.57 Å and in none at 6.68 Å. The spins form alternating (001) layers, 6.6 Å apart.", "This is the lowest state found from 14 collinear starts. The list's distances and energies, per Fe, are from rougher runs with fewer k-points, on the structure relaxed from parallel spins. With the full k-points, and relaxed only where that promised a gain, this state lies 18.6 meV per Fe below parallel spins. Relaxing this order promised next to no gain, so its structure is the one to which the parallel start relaxed. The list leaves out further states, from +11.2 up."]}}